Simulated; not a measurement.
{"material": "R-3 Mo₃Te₄(11-20) on P6₃/mmc La(0001)", "family": "joints between two conductors", "design": {"substrate": "La", "film": "Mo3Te4", "fit": 1}, "method": "Our DFT code. r²SCAN+rVV10 with PAW at 480 eV and a dipole correction, on two stoichiometric slabs that meet at one interface, in vacuum. Each slab is about 12 Å thick. The learned potential PET-MAD, with D3, thins the strained film, relaxes each slab's far face, and searches the placings of a few stored endings. It moves a magnetic metal, and some other magnets, only as a whole, and those thin as a usual metal does. For up to three pairs of endings, DFT then relaxes up to 6 Å on each side of the interface, with the rest of the film rigid, and the same atoms of each slab alone. The values are those of the pair with the highest work of separation less the cost of its two cuts, which is the potential's less what the bare slabs gain in DFT. The crystals were relaxed once beforehand in VASP's r²SCAN+rVV10, and PET-MAD ranked their faces.", "check_against_measurements": {"summary": "The works were compared with published values for 30 pairs. The 6 pairs of solid elements, whose values rest on estimated surface energies, were 0.27 J/m² off (root mean square), but the 24 of a metal on a carbide, nitride or boride, mostly measured as liquid drops and then raised by 28% (the median by which the solid metals' calculated surface energies exceed their liquids' measured surface tensions), were 1.3 J/m² too high on average, and their differences hardly beat predicting none (1.15 against 1.26 J/m²). The work functions of 41 faces, nearly all of elements, were 0.31 eV off, and 0.11 eV too low on average. Works between other compounds, and the distance, are unchecked. About a fifth of the library was added after this comparison: most of its magnets, ordered alloys and semimetals, every crystal of over 24 atoms, and those with Pr, Nd or a noble gas.", "properties": {"work of separation": {"bar": "missed, with an error in a change of 1.18 J/m², against a bar of 0.45 and 1.44 for predicting no change", "least_change_taken_as_resolved": "1.45 J/m²"}, "contact potential": {"bar": "missed, with an error in a change of 0.41 eV, against a bar of 0.30 and 0.82 for predicting no change", "least_change_taken_as_resolved": "0.45 eV"}}}, "no_result": "In the learned potential PET-MAD the two crystals' atoms mix at once, so the search found no abrupt interface."}